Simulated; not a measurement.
{"property": "adsorption energy", "adsorbate": "F2", "adsorbate_name": "fluorine", "adsorbate_formula": "F2", "surface": "bare Pt(111)", "series": ["Adsorption of fluorinating gases on bare Pt(111), changing the gas", "Adsorption of F2 on the close-packed faces of bare metals, changing the metal"], "definition": "The energy of the slab with one adsorbate, less those of the relaxed clean slab and the free adsorbate, so that a negative one means binding. It has no zero-point, thermal or spin–orbit term.", "method": "Plane-wave PAW DFT, with a dipole correction and Gaussian smearing of 0.2 eV, extrapolated to none. r²SCAN+rVV10 relaxed the slabs at a cutoff of 570 eV with a Γ-centred 3×3 mesh. rev-vdW-DF2, vdW-DF2 and RPBE each relaxed the lowest structure and its references again, with no search of its own (so a looser form may be lower in it) and with the slab scaled to its own lattice, at 510 eV (570 for vdW-DF2). The free adsorbate is in a box, at Γ with 0.01 eV of smearing. The DFT code's cutoffs are the middle of a smooth edge, and its single points have its search for lower electronic states. The slab's runs have no spin.", "slab": "The slab was cut from the bulk crystal, with 4 atomic layers. The lowest 2 are held at the bulk's places. Its cell has 64 Pt, and one adsorbate on one side, which is 0.94 per nm².", "search": "The learned potential PET-MAD with D3 and another learned potential proposed poses from 208 starts and 24 further moves. DFT took a few steps in 8 trials, and went on to relax 4. The search was for the whole molecule, and didn't look for its reactions, whose products may lie much lower. Starts were put in contact, so a barrier may lie between the gas and a structure here.", "known_errors": "Against 21 measured energies of atoms, CH₃, CO and NO on late transition metals, most at a higher coverage than ours, r²SCAN+rVV10 failed our check. It missed them by 0.55 eV on average (23% of their mean), always binding too strongly, and changes between like cases by 0.14 eV (38%). The other methods' errors in the energies were 20% in rev-vdW-DF2, 8% in vdW-DF2 and 8% in RPBE. For CO and NO alone r²SCAN+rVV10's error was 51%, and it put CO on another site on 4 of 5 metals where it is measured on top. None of those adsorbates had F. Against the RPA on its own structures, on Cu, Ru, Mo and TiN, r²SCAN+rVV10 bound molecules more strongly by 0.42 eV on average (44%, in 38 cases), and atoms and radicals by 0.45 eV (12%, in 17). rev-vdW-DF2 did so by 21% and 13%. In 70 random cases, two searches that were at least as thorough as this one differed by over 0.05 eV in five (by up to 1.2 eV, or about 50%), and in a sixth only one of them found a minimum with the molecule whole. So a lower structure is missed in a few per cent or more. In 25 cases, 1.3 to 2 times the area moved the energy by 0.02 eV on average (1%), and 0.19 at most. On ten metallic faces two more held layers moved CO's and O's energies by 0.06 eV on average (2%), and by 0.13 at most.", "notes": ["The energies here count from the unsheared slab, with the crystal's own stacking."], "outcome": "No start stayed whole when DFT relaxed it, even one that began with no bond to the surface, so there is no value for the whole adsorbate. The rest is for the lowest product of those starts or of the same at other sites, which needn't be the lowest that there is.", "energy_of_that_product_eV": {"r²SCAN+rVV10": -4.14, "rev-vdW-DF2": -3.79, "vdW-DF2": -3.98, "RPBE": -3.38}, "agreement": "The 4 functionals agree on the sign. They span 0.76 eV, or 18% of r²SCAN+rVV10's value.", "in_r²SCAN+rVV10": {"geometry": {"about": "A bond here is a distance within 0.4 Å of the sum of two covalent radii, or 0.3 Å with H.", "binding": "It is split into 2 × F (bonded to the surface's Pt). Within the adsorbate 1 F–F bond opened.", "bonds_to_the_surface": {"adsorbate F to surface Pt": {"ang": [1.94, 1.94], "bond_index_ICOBI": [0.45, 0.45]}}, "height_of_its_lowest_F_over_the_outermost_Pt_ang": 1.99, "largest_move_in_the_slab_but_for_H_ang": {"Pt": 0.07}, "shortest_distance_to_its_periodic_images_ang": 8.02}, "rVV10's_term_within_the_whole_eV": -0.16, "bader_charges_e": {"net_on_the_adsorbate's_atoms": -1.09, "at_its_closest_bonds_before_and_after": {"adsorbate F": [0.0, -0.55], "surface Pt": [-0.05, 0.34]}}, "dipole_of_the_free_adsorbate_debye": 0.0, "work_function_clean_and_covered_eV": [5.82, 6.56], "d_band_centre_of_the_clean_site_from_the_fermi_level_eV": {"Pt": -2.36}, "other_relaxed_structures": [{"binding": "It is split into 2 × F (bonded to the surface's Pt). Within the adsorbate 1 F–F bond opened.", "energy_from_the_same_zero_eV": -4.04}], "structure": {"about": "In Å, from the slab's nearest atom, with z along the outward normal.", "cell_ang": [[11.102, 0.0, 0.0], [-5.551, 9.615, 0.0], [0.0, 0.0, 24.0]], "adsorbate": ["F -2.95 -0.03 1.93", "F 0.13 -0.03 1.93"], "nearest_atoms_of_the_slab": ["Pt 0.00 0.00 0.00", "Pt -2.83 0.00 0.00", "Pt -5.60 0.00 -0.07", "Pt 2.78 0.00 -0.07", "Pt 1.38 -2.43 -0.07", "Pt -4.20 -2.43 -0.07", "Pt -4.21 2.42 -0.07", "Pt 1.38 2.42 -0.07", "Pt -1.41 -2.45 -0.08", "Pt -1.41 2.44 -0.07"]}}, "as_the_other_functionals_relaxed_it": {"rev-vdW-DF2": {"lattice_longer_by_percent": 0.7, "bond_from_its_F_to_Pt_ang": 1.96}, "vdW-DF2": {"lattice_longer_by_percent": 4.9, "bond_from_its_F_to_Pt_ang": 2.0}, "RPBE": {"lattice_longer_by_percent": 1.7, "bond_from_its_F_to_Pt_ang": 1.98}}, "orbital_levels_from_the_vacuum_eV": {"about": "An empty level within 1.2 eV of the vacuum is left out.", "r²SCAN+rVV10": {"free_adsorbate": {"highest_filled": -9.88, "lowest_empty": -5.14}}}, "runs_below": "They are those on the slab with its adsorbate, and any that ran out of memory. The references' had like inputs, and are left out with their warnings. The first steps were stopped after six on purpose, which the DFT code can call a failure.", "run_times": ["relaxations with a learned potential, and not DFT (66 atoms): 16 s on one shared H100.", "search for poses with the learned potential PET-MAD-S 1.6.0 and D3 (66 atoms): 409 s on 16 vCPUs (Intel Xeon).", "r²SCAN+rVV10 first steps from several poses in the DFT code, 3 runs (66 atoms): 441 to 1,356 s each on 8 vCPUs (AMD EPYC).", "r²SCAN+rVV10 relaxation, 4 runs (66 atoms): 233 to 1,921 s each on 8 vCPUs (AMD EPYC).", "r²SCAN+rVV10 single point, 2 runs (66 atoms): 255 to 1,428 s each on 8 vCPUs (AMD EPYC, Intel Xeon).", "rev-vdW-DF2 relaxation (66 atoms): 184 s on 8 vCPUs (AMD EPYC).", "rev-vdW-DF2 single point (66 atoms): 103 s on 8 vCPUs (AMD EPYC).", "vdW-DF2 relaxation (66 atoms): 499 s on 8 vCPUs (Intel Xeon).", "vdW-DF2 single point (66 atoms): 200 s on 8 vCPUs (Intel Xeon).", "RPBE relaxation (66 atoms): 204 s on 8 vCPUs (Intel Xeon).", "RPBE single point (66 atoms): 123 s on 8 vCPUs (AMD EPYC)."]}